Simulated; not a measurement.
{"title": "Selective deposition: binding and first reactions of HfCl₄ [hafnium tetrachloride] on α-cristobalite SiO₂(101) with 4.9 single silanols per nm²", "notation": "A star marks what is bound to the surface.", "series": [{"series": "Selective deposition: HfCl₄ [hafnium tetrachloride] on each surface", "what_changes": "the surface"}, {"series": "Selective deposition: each precursor on α-cristobalite SiO₂(101) with 4.9 single silanols per nm²", "what_changes": "the precursor"}], "method": {"slab": "The slab was cut from the bulk crystal, with two sheets of tetrahedra. Its lowest layers are held at the bulk's places, and their cut bonds are capped with H. Its top was annealed with the learned potential PET-MAD-S 1.6, and r²SCAN+rVV10 then chose among several forms. For this record DFT relaxed all but the 40 held atoms of the slab's 112 (Si₃₂H₁₆O₆₄), in a periodic cell of 12.86 by 12.86 Å at 99° (1.63 nm²) that is 27.5 Å high.", "dft": "Plane-wave PAW DFT, with a cutoff of 540 eV (around which the plane waves fade out), the Γ point alone, Gaussian smearing of 0.01 eV and a dipole correction. Each gas is one molecule in a box, at the same cutoff. Structures were converged on r²SCAN+rVV10's own forces, to 0.03 eV/Å unless a doubt says otherwise, by our optimiser, in which a learned potential only chooses the next point. Each energy is then a single point with a search for lower electronic states, magnetic ones included. The values in HSE06-D3(BJ), optB88-vdW, rev-vdW-DF2 and ωB97M-V are such single points on r²SCAN+rVV10's structures, and not those methods' own minima or saddles.", "search_for_poses": "Poses of the whole molecule were proposed by the learned potential PET-MAD-S 1.6.0 and another learned potential, from 208 starts and by brief heating. DFT relaxed 6 of the lowest. The bound state is the lowest that stayed whole, of those and of the reactions' own starts, and a lower one may exist.", "search_for_reactions": "The sorts of reaction were chosen by rule, from the molecule's groups and the face's sites. Each was searched with the potential PET-MAD (PET-MAD-S 1.6, learned from r²SCAN without spin), with D3(BJ) added, from many docked starts at a few sites of each kind and from the lowest poses, by climbing from half-made bonds and by driving them. A second search with a learned potential proposed further paths. DFT followed the likeliest paths of the likeliest sorts, going by their tops and by how firmly their products are held. A product is its own path's, and a lower one may lie at another site. A saddle has a negative curvature in DFT, and was followed down on both sides. No barrier was searched for between the gas, the bound state and a path's own start. A lower path, or another reaction altogether, may exist.", "warnings": "The optimiser's points go through the program's interface for dynamics, which can warn of a trajectory's energy whenever the search jumps to an unrelated structure. A real change of electronic state at a given structure shows against its single point, and is then listed as a doubt.", "states": "All of these are r²SCAN+rVV10's, unless a key names another method. An atom's number is its place in the cell, and a bonded neighbour is any atom within about 1.3 times the sum of the covalent radii, which at a saddle can be a mere contact. Energies count from the surface before the step, with any arriving gas far away. An imaginary wavenumber is from DFT's curvature along a direction that the optimiser's model gave, so its size is a lower limit. A slab's gap and edges are those of the whole thin slab at its k-points, surface states and underside included, so they aren't the material's own. Where a molecule has no bound empty level, its LUMO is a state of its box. The dipole is the whole cell's, and is positive where its positive end is on top. Lists of vibrations hold the other atoms still, and so can give a smaller imaginary one. Positions are those of the molecule and the atoms that hold it, with the vacuum along +z."}, "known_errors": ["This method's transition states missed our check against measurements: r²SCAN+rVV10 put 18 of 19, mostly of small molecules on silicon and metals, lower against the gas than experiments do, and was off by 0.38 eV on average (76% of their mean size, or 3.7 decades in a rate at 250 °C), and rev-vdW-DF2 by 0.30 eV (59%). A second check judged r²SCAN+rVV10's mean errors by pass marks that we fixed beforehand. Its measurements are mostly of small molecules, and its desorptions mostly of weakly bound ones, near 200 K. The 55 free-energy barriers to desorption from metals were 22% off, mostly too high, which passes, but is no better than guessing one value for all (rev-vdW-DF2 was 30% off, mostly too low, and misses). Without Au and Ag r²SCAN+rVV10's error is 32%, which would miss. The 31 on bare oxides and graphite were 18% off, which passes (rev-vdW-DF2 was 29% off, and misses). The 20 prefactors of desorption were 1.5 decades off, mostly too high, which only just passes, but is no better than guessing one value for all. The 16 free-energy barriers to a first reaction on metals were 26% off, mostly too low, which misses (rev-vdW-DF2 was 26% off, mostly too low, and misses). The 14 free-energy barriers to a layer's decomposition on metals were 51% off, mostly too high, which misses, and is no better than guessing one value for all (rev-vdW-DF2 was 50% off, and misses). The worst was four times too high, in a perfect layer that left its fragments no free site, and 3 more layers gave no value. The 10 chances that a precursor reacts at a collision were 4.2 decades off, too high in 8, which misses, and is no better than guessing one value for all (rev-vdW-DF2 was 4.0 decades off, too high in 8, and misses). About half of those references are our estimates from the dose that saturates a face, whereas the calculation is for its best site. The 12 chances that H₂ or CH₄ reacts at a collision with a metal were 1.6 decades off, too high in 12, which passes (rev-vdW-DF2 was 1.0 decades off, too high in 10, and passes). The 43 full layers' densities were 27% off, which misses. On metals the outcome was right for 42 of 43 molecules that react on heating, and 18 of 27 that leave whole, which misses. Another 5 of its slowest cases hadn't ended. No rate was checked for a precursor of Mo, Ru or Hf, on a native oxide, or for any precursor on a layer.", "In r²SCAN+rVV10, 39 bound states moved by 0.02 eV on average (1% of the binding), and by 0.2 eV at most. The tops of 34 fastest reactions moved by 0.11 eV (11% of the barrier): four were lower by 0.1 to 0.5 eV, and three were higher, the worst by 0.8 and 1.2 eV. Once a slower reaction's top fell by 0.5 eV, which made it the fastest. Both searches share their potentials and their rules for sites, so they can miss the same path.", "Outside the rates, energies are electronic ones, extrapolated to no smearing, with no zero-point, thermal or entropy terms and no spin–orbit coupling. They hold for this slab and coverage, and the slab's size wasn't varied for this case.", "The face is one ideal slab, without steps, defects or impurities other than any that its description names, and it carries one such molecule in each cell.", "These are calculated steps on ideal slabs, and no forecast of whether or where a film grows, even where the methods agree. A rule that we built on such steps called 22 of 50 published cases of selective deposition rightly (44%), where always saying “no selectivity” gets 25."], "binding": {"value": {"quantity": "adsorption energy, which is negative where it binds. With its sign turned it's the barrier to desorption, if none lies in the way of adsorption", "eV": {"r²SCAN+rVV10": -1.19, "HSE06-D3(BJ)": -1.22, "optB88-vdW": -1.13, "rev-vdW-DF2": -0.92, "ωB97M-V": -1.25}, "agreement": "The slab's 5 methods with dispersion agree on the sign, and span 0.33 eV, or 28% of r²SCAN+rVV10's value."}, "relaxed_poses_above_the_lowest_in_r²SCAN+rVV10_eV": "0.00, 0.03, 0.11, 0.17, 0.17, 0.21. These are the relaxations' own energies, before any search for a lower magnetic state.", "held_by": "2 bonds between its Hf and the face's O and 3 hydrogen bonds between its Cl and the face's H", "shortest_distances_Å": {"its Hf to the face's O": 2.27, "its Cl to the face's H": 2.17}, "its_most_stretched_bond": "Hf–Cl, by 5%", "states": {"the surface alone": {"bonded_neighbours_Å": {"O98": "H102 0.97, Si74 1.63", "O105": "H109 0.96, Si81 1.63"}, "bader_charges_e": {"O98": -1.46, "O105": -1.45}, "gap_eV": {"r²SCAN+rVV10": 6.72, "HSE06-D3(BJ)": 7.77}, "band_edges_from_the_vacuum_eV": {"r²SCAN+rVV10": {"highest_filled": -8.31, "lowest_empty": -1.59}, "HSE06-D3(BJ)": {"highest_filled": -9.17, "lowest_empty": -1.4}}, "dipole_e_Å": -0.08}, "the free molecule": {"bonded_neighbours_Å": {"Hf113": "Cl117 2.30, Cl114 2.30, Cl116 2.30, Cl115 2.30"}, "bader_charges_e": {"Hf113": 2.39}, "homo_lumo_gap_eV": {"r²SCAN+rVV10": 5.88, "HSE06-D3(BJ)": 6.82}}, "the bound molecule": {"bonded_neighbours_Å": {"O98": "H102 0.97, Si74 1.67, Hf113 2.47", "O105": "H109 0.99, Si81 1.69, Hf113 2.27", "Hf113": "O105 2.27, O98 2.47, Cl117 2.31, Cl115 2.36, Cl114 2.41, Cl116 2.42"}, "bader_charges_e": {"O98": -1.47, "O105": -1.46, "Hf113": 2.52, "sum over the atoms from the gas": -0.02}, "gap_eV": {"r²SCAN+rVV10": 5.06, "HSE06-D3(BJ)": 6.02}, "dipole_e_Å": -0.73}}, "vibrations": {"method": "r²SCAN+rVV10, harmonic, with imaginary wavenumbers written as negative", "moving_atoms": "H4Cl4HfO2", "zero_point_energy_less_the_reactants_eV": 0.03, "wavenumbers_per_cm": [3661, 3496, 3478, 3377, 1243, 1010, 935, 897, 676, 666, 647, 537, 450, 401, 380, 365, 342, 310, 298, 286, 255, 235, 156, 151, 144, 130, 113, 96, 81, 70, 57, 38, 28]}, "positions_Å": "Si74 3.28 -2.08 12.35; Si81 7.09 -0.53 12.70; O98 3.59 -1.38 13.84; H102 2.80 -1.19 14.38; O105 6.71 -1.44 14.06; H109 6.98 -2.38 13.95; Hf113 5.17 -1.25 15.73; Cl114 5.65 1.08 15.32; Cl115 3.08 -0.80 16.72; Cl116 4.90 -3.65 15.57; Cl117 6.59 -1.41 17.54"}, "reactions": [{"sort": "exchange of its Cl with the face's O–H", "equation": "O–H* + HfCl₄ → O–HfCl₃* + HCl", "reacting_bonds": {"where_the_path's_search_began": "at an OH bonded to one Si, with the proton of a neighbour, an OH bonded to one Si", "bonds_to_form": ["H109–Cl114", "Hf113–O98"], "bonds_to_break": ["O105–H109"], "pairs_that_the_search_drew_together": ["H102–O105"], "bonds_free_to_break_or_stay": ["Hf113–Cl114", "O98–H102"]}, "outcome": "One saddle was found on the path. The product has a lower form, which a learned potential found and DFT relaxed, and the way to it wasn't calculated.", "values": [{"quantity": "barrier, from the bound molecule to the highest saddle", "eV": {"HSE06-D3(BJ)": 0.31, "optB88-vdW": 0.33, "rev-vdW-DF2": 0.3, "ωB97M-V": 0.53}}, {"quantity": "energy of the highest saddle, from the reactants apart", "eV": {"HSE06-D3(BJ)": -0.91, "rev-vdW-DF2": -0.62, "ωB97M-V": -0.72}}, {"quantity": "reaction energy with all the products on the surface, from the reactants apart", "eV": {"r²SCAN+rVV10": -0.81, "HSE06-D3(BJ)": -0.93, "optB88-vdW": -0.85, "rev-vdW-DF2": -0.66, "ωB97M-V": -0.79}, "agreement": "The slab's 5 methods with dispersion agree on the sign, and span 0.27 eV, or 33% of r²SCAN+rVV10's value."}, {"quantity": "reaction energy with the by-product in the gas, from the reactants apart", "eV": {"r²SCAN+rVV10": -0.47, "HSE06-D3(BJ)": -0.59, "optB88-vdW": -0.5, "rev-vdW-DF2": -0.35, "ωB97M-V": -0.56}, "agreement": "The slab's 5 methods with dispersion agree on the sign, and span 0.24 eV, or 51% of r²SCAN+rVV10's value."}, {"quantity": "the same, with the product in its settled form", "eV": {"r²SCAN+rVV10": -0.61, "HSE06-D3(BJ)": -0.7, "optB88-vdW": -0.64, "rev-vdW-DF2": -0.48, "ωB97M-V": -0.71}, "agreement": "The slab's 5 methods with dispersion agree on the sign, and span 0.23 eV, or 38% of r²SCAN+rVV10's value."}, {"quantity": "desorption energy of the by-product, which includes the surface's relaxation afterwards, with no barrier searched for", "eV": {"r²SCAN+rVV10": 0.34, "HSE06-D3(BJ)": 0.34, "optB88-vdW": 0.35, "rev-vdW-DF2": 0.31, "ωB97M-V": 0.23}, "agreement": "The slab's 5 methods with dispersion agree on the sign, and span 0.12 eV, or 35% of r²SCAN+rVV10's value."}], "states": [{"state": "the path's start", "is": "a minimum", "energy_eV": -0.91, "lengths_Å": {"H109–Cl114": 2.87, "Hf113–O98": 1.92, "O105–H109": 0.98, "H102–O105": 1.1, "Hf113–Cl114": 2.37, "O98–H102": 3.18}, "bonded_neighbours_Å": {"O98": "Si74 1.61, Hf113 1.92", "H102": "O105 1.10", "O105": "H109 0.98, H102 1.10, Si81 1.72", "H109": "O105 0.98", "Hf113": "O98 1.92, Cl115 2.35, Cl116 2.36, Cl114 2.37, Cl117 2.65", "Cl114": "Hf113 2.37"}, "bader_charges_e": {"O98": -1.48, "H102": 0.61, "O105": -1.39, "H109": 0.68, "Hf113": 2.51, "Cl114": -0.66, "sum over the atoms from the gas": -0.11}, "gap_eV": {"r²SCAN+rVV10": 5.29, "HSE06-D3(BJ)": 6.24}, "dipole_e_Å": -0.52}, {"state": "the saddle", "is": "a saddle", "lengths_Å": {"H109–Cl114": 1.52, "Hf113–O98": 1.9, "O105–H109": 1.25, "H102–O105": 0.98, "Hf113–Cl114": 2.61, "O98–H102": 3.96}, "angles_deg": {"O105–H109–Cl114": 167, "Hf113–Cl114–H109": 98, "Cl114–Hf113–O98": 87, "H102–O98–Hf113": 68}, "imaginary_wavenumber_per_cm": 117, "bonded_neighbours_Å": {"O98": "Si74 1.62, Hf113 1.90", "H102": "O105 0.98", "O105": "H102 0.98, H109 1.25, Si81 1.69", "H109": "O105 1.25, Cl114 1.52", "Hf113": "O98 1.90, Cl116 2.34, Cl115 2.37, Cl117 2.43, Cl114 2.61", "Cl114": "H109 1.52, Hf113 2.61"}, "bader_charges_e": {"O98": -1.47, "H102": 0.64, "O105": -1.38, "H109": 0.55, "Hf113": 2.52, "Cl114": -0.57}, "gap_eV": {"r²SCAN+rVV10": 5.16, "HSE06-D3(BJ)": 6.12}, "dipole_e_Å": -0.35}, {"state": "the path's end", "is": "a minimum", "energy_eV": -0.81, "lengths_Å": {"H109–Cl114": 1.37, "Hf113–O98": 1.9, "O105–H109": 1.54, "H102–O105": 0.97, "Hf113–Cl114": 2.71, "O98–H102": 4.03}, "bonded_neighbours_Å": {"O98": "Si74 1.62, Hf113 1.90", "H102": "O105 0.97", "O105": "H102 0.97, Si81 1.66", "H109": "Cl114 1.37", "Hf113": "O98 1.90, Cl116 2.34, Cl115 2.35, Cl117 2.39, Cl114 2.71", "Cl114": "H109 1.37, Hf113 2.71"}, "bader_charges_e": {"O98": -1.47, "H102": 0.62, "O105": -1.41, "H109": 0.46, "Hf113": 2.52, "Cl114": -0.46}, "gap_eV": {"r²SCAN+rVV10": 5.29, "HSE06-D3(BJ)": 6.26}, "dipole_e_Å": -0.24}, {"state": "the surface after the step", "is": "a minimum", "lengths_Å": {"Hf113–O98": 1.91, "H102–O105": 0.96, "O98–H102": 3.85}, "bonded_neighbours_Å": {"O98": "Si74 1.62, Hf113 1.91", "H102": "O105 0.96", "O105": "H102 0.96, Si81 1.61", "Hf113": "O98 1.91, O106 2.42, Cl116 2.31, Cl115 2.36, Cl117 2.40"}, "bader_charges_e": {"O98": -1.47, "H102": 0.62, "O105": -1.45, "Hf113": 2.54}, "gap_eV": {"r²SCAN+rVV10": 5.39, "HSE06-D3(BJ)": 6.37}, "band_edges_from_the_vacuum_eV": {"r²SCAN+rVV10": {"highest_filled": -8.27, "lowest_empty": -2.88}, "HSE06-D3(BJ)": {"highest_filled": -8.9, "lowest_empty": -2.52}}, "dipole_e_Å": -0.3, "other_bonds_since_the_reactants": "O106–Hf113 formed"}, {"state": "the leaving gas", "is": "a molecule of HCl", "lengths_Å": {"H109–Cl114": 1.28}, "bonded_neighbours_Å": {"H109": "Cl114 1.28", "Cl114": "H109 1.28"}, "bader_charges_e": {"H109": 0.29, "Cl114": -0.29}, "homo_lumo_gap_eV": {"r²SCAN+rVV10": 7.77, "HSE06-D3(BJ)": 8.29}}, {"state": "the settled product", "bonded_neighbours_Å": {"O98": "Si74 1.62, Hf113 1.93", "H102": "O105 0.97", "O105": "H102 0.97, Si81 1.67, Hf113 2.37", "Hf113": "O98 1.93, O105 2.37, Cl115 2.33, Cl116 2.33, Cl117 2.39"}, "bader_charges_e": {"O98": -1.48, "H102": 0.65, "O105": -1.46, "Hf113": 2.54}, "gap_eV": {"r²SCAN+rVV10": 5.44, "HSE06-D3(BJ)": 6.41}, "dipole_e_Å": -0.46}], "vibrations_at_its_top": {"method": "r²SCAN+rVV10, harmonic, with imaginary wavenumbers written as negative", "moving_atoms": "H2Cl4HfO2", "zero_point_energy_less_the_reactants_eV": -0.09, "wavenumbers_per_cm": [3570, 1421, 999, 982, 964, 871, 572, 444, 372, 358, 330, 327, 306, 276, 215, 178, 168, 164, 135, 111, 87, 84, 66, 65, 45, 33, -66]}, "positions_Å": {"the saddle": "Si74 1.19 10.56 12.33; Si81 5.14 12.32 12.74; O98 1.15 11.15 13.83; H102 4.73 12.41 14.98; O105 4.96 11.73 14.31; H109 4.29 10.78 14.75; Hf113 1.28 11.31 15.72; Cl114 3.42 9.82 15.55; Cl115 -0.61 12.68 16.13; Cl116 0.45 9.49 16.92; Cl117 2.87 13.06 16.30"}}], "rates": {"about": "Rates are by transition-state theory, from each named method's energies on r²SCAN+rVV10's structures, with a value for each temperature. The spread is the range of the methods' logarithms. rev-vdW-DF2 and optB88-vdW are close kin, so their agreement shows little. Gases are ideal, with their translation, rigid rotation, symmetry number and spin. Calculated vibrations are r²SCAN+rVV10's harmonic ones, of the whole molecule and of the surface's light atoms that it engages. A small imaginary one counts as real, and any under 50 cm⁻¹ is raised to that. Every site is taken to cover 0.2 nm², to match the calculated one, to ignore its neighbours and to trap each molecule that strikes it while it's empty. Desorption follows from that by detailed balance. “At once” marks a constant over kT/h, about 10¹³ s⁻¹, where this theory fails and no spread is given. A reaction's rate is how fast an unreacted site is converted for good, if that were its only reaction. A product can fall back until its by-product leaves, or until a further step uses it up, which is assumed to take a second. Only the time that a site spends unreacted is counted, so a rate can exceed that step's. The rate includes the wait for a molecule, so it can't exceed the collisions, and methods that all reach that limit may still differ on the barrier. Tunnelling, other conformers and a weakly bound molecule's free gliding are left out, so the spread isn't the whole error. These are single steps on an ideal face, and not rates of growth.", "celsius": [150, 250, 350, 450], "gas_pressure_Pa": 10, "log10_collisions_with_a_site_per_second": [4.2, 4.1, 4.1, 4.0], "the_whole_molecule": {"vibrations": "calculated", "entropy_of_adsorption_J_per_mol_K_at_250_C_and_1_bar": -191, "desorption": {"log10_prefactor_per_second_at_250_C": 17.9, "arrhenius_activation_energy_eV_at_250_C": {"r²SCAN+rVV10": 1.1, "rev-vdW-DF2": 0.83, "optB88-vdW": 1.04, "HSE06-D3(BJ)": 1.13, "ωB97M-V": 1.16}, "log10_rate_constant_per_second": {"r²SCAN+rVV10": [4.8, 7.3, 9.0, 10.2], "rev-vdW-DF2": [7.9, 9.9, 11.1, 12.0], "optB88-vdW": [5.5, 7.9, 9.5, 10.6], "HSE06-D3(BJ)": [4.4, 7.0, 8.7, 10.0], "ωB97M-V": [4.1, 6.8, 8.5, 9.8], "spread": [3.8, 3.1, 2.6, 2.2]}}, "log10_share_of_sites_taken_if_it_did_not_react": {"r²SCAN+rVV10": [-0.7, -3.2, -4.9, -6.2], "rev-vdW-DF2": [-3.8, -5.8, -7.1, -8.0], "optB88-vdW": [-1.3, -3.8, -5.4, -6.6], "HSE06-D3(BJ)": [-0.4, -2.9, -4.7, -5.9], "ωB97M-V": [-0.3, -2.6, -4.5, -5.8], "spread": [3.5, 3.2, 2.6, 2.2]}}, "reactions": [{"equation": "O–H* + HfCl₄ → O–HfCl₃* + HCl", "vibrations": "calculated", "over_its_transition_state_from_the_bound_molecule": {"log10_prefactor_per_second_at_250_C": 12.9, "arrhenius_activation_energy_eV_at_250_C": {"r²SCAN+rVV10": 0.28, "rev-vdW-DF2": 0.19, "optB88-vdW": 0.23, "HSE06-D3(BJ)": 0.21, "ωB97M-V": 0.42}, "log10_rate_constant_per_second": {"rev-vdW-DF2": [11.0, 11.3, 11.5], "optB88-vdW": [10.2, 10.7, 11.0, 11.3], "HSE06-D3(BJ)": [10.4, 11.2, 11.4], "ωB97M-V": [7.9, 8.8, 9.9]}}, "log10_reverse_rate_constant_per_second": {"rev-vdW-DF2": [12.1, 12.1, 12.1, 12.1], "optB88-vdW": [11.9, 11.9, 12.0, 12.0], "ωB97M-V": [11.6, 11.7, 11.8, 11.8]}, "desorption_of_its_by_product": {"log10_prefactor_per_second_at_250_C": 15.6, "arrhenius_activation_energy_eV_at_250_C": {"r²SCAN+rVV10": 0.28, "optB88-vdW": 0.28, "HSE06-D3(BJ)": 0.27}, "log10_rate_constant_per_second": {"r²SCAN+rVV10": [12.9, "at once", "at once"], "rev-vdW-DF2": [12.6, "at once", "at once", "at once"], "optB88-vdW": [12.8, "at once", "at once"], "HSE06-D3(BJ)": [13.0, "at once", "at once"], "ωB97M-V": ["at once", "at once", "at once", "at once"]}}, "log10_chance_that_a_colliding_molecule_reacts_before_it_leaves": {"r²SCAN+rVV10": [0.0, 0.0, 0.0, -0.1], "rev-vdW-DF2": [0.0, 0.0, -0.2, -0.6], "optB88-vdW": [0.0, 0.0, 0.0, -0.1], "HSE06-D3(BJ)": [0.0, 0.0, 0.0, 0.0], "ωB97M-V": [0.0, 0.0, 0.0, -0.2], "spread": [0.0, 0.0, 0.2, 0.6]}, "log10_rate_per_site_per_second": {"r²SCAN+rVV10": [4.2, 4.1, 4.1, 4.0], "rev-vdW-DF2": [4.2, 4.1, 3.8, 3.4], "optB88-vdW": [4.2, 4.1, 4.1, 4.0], "HSE06-D3(BJ)": [4.2, 4.1, 4.1, 4.0], "ωB97M-V": [4.2, 4.1, 4.0, 3.8], "spread": [0.0, 0.0, 0.3, 0.6]}}]}, "run_times": ["placing of the adsorbate's starts, by geometry alone: 5 s on 4 vCPUs (AMD EPYC).", "relaxations with a learned potential, and not DFT, 2 runs (117 atoms): 1 to 18 s each on one shared H100.", "anneals by molecular dynamics, and relaxations with a learned potential, and not DFT, 2 runs (115 to 117 atoms): 51 to 60 s each on one shared H100.", "search for poses with the learned potential PET-MAD-S 1.6.0 and D3 (117 atoms): 1,008 s on 16 vCPUs (Intel Xeon).", "r²SCAN+rVV10 relaxation, with the learned potential PET-MAD choosing the steps, 11 runs (112 to 117 atoms): 32 to 211 s each on 16 vCPUs (AMD EPYC, Intel Xeon).", "r²SCAN+rVV10 single point, with a search for lower electronic states, 9 runs (112 to 117 atoms): 52 to 207 s each on 16 vCPUs (AMD EPYC, Intel Xeon).", "r²SCAN+rVV10 relaxation of a molecule in the DFT code, with the learned potential PET-MAD choosing the steps, 2 runs (2 to 5 atoms): 19 to 34 s each on 8 vCPUs (AMD EPYC, Intel Xeon).", "r²SCAN+rVV10 single point of a molecule in the DFT code, with a search for lower electronic states, 2 runs (2 to 5 atoms): 35 to 42 s each on 8 vCPUs (AMD EPYC, Intel Xeon).", "search for the step's paths with the learned potential PET-MAD and D3(BJ) (117 atoms): 1,852 s on 16 vCPUs (Intel Xeon).", "first guesses at the step's saddles with the learned potential PET-MAD and D3(BJ) (117 atoms): 253 s on 16 vCPUs (Intel Xeon).", "searches for saddles and their ends with a learned potential, and not DFT, 3 runs (117 atoms): 36 to 212 s each on one shared H100.", "turning groups about their bonds, with no energies: 3 s on 4 vCPUs (Intel Xeon).", "checks of the proposed structures with the learned potential PET-MAD and D3(BJ) (117 atoms): 521 s on 8 vCPUs (AMD EPYC).", "r²SCAN+rVV10 search for saddles and their ends in the DFT code, with the learned potential PET-MAD choosing the steps (117 atoms): 621 s on 32 vCPUs (AMD EPYC).", "rev-vdW-DF2 single point, with a search for lower electronic states, 3 runs (112 to 117 atoms): 79 to 205 s each on 16 vCPUs (AMD EPYC, Intel Xeon).", "optB88-vdW single point, with a search for lower electronic states, 3 runs (112 to 117 atoms): 38 to 127 s each on 16 vCPUs (AMD EPYC, Intel Xeon).", "HSE06-D3(BJ) single point, with a search for lower electronic states, 3 runs (112 to 117 atoms): 155 to 541 s each on 16 vCPUs (AMD EPYC, Intel Xeon).", "a run of the DFT code that needed more memory (115 atoms): 907 s on 16 vCPUs (Intel Xeon).", "ωB97M-V single point, with a search for lower electronic states (115 atoms): 2,309 s on 32 vCPUs (Intel Xeon).", "rev-vdW-DF2 single point of a molecule in the DFT code, with a search for lower electronic states, 2 runs (2 to 5 atoms): 25 to 52 s each on 8 vCPUs (AMD EPYC, Intel Xeon).", "optB88-vdW single point of a molecule in the DFT code, with a search for lower electronic states, 2 runs (2 to 5 atoms): 25 to 54 s each on 8 vCPUs (AMD EPYC, Intel Xeon).", "HSE06-D3(BJ) single point of a molecule in the DFT code, with a search for lower electronic states, 2 runs (2 to 5 atoms): 31 to 43 s each on 8 vCPUs (AMD EPYC, Intel Xeon).", "ωB97M-V single point of a molecule in the DFT code, with a search for lower electronic states, 2 runs (2 to 5 atoms): 54 to 95 s each on 8 vCPUs (AMD EPYC, Intel Xeon).", "ωB97M-V single point, with a search for lower electronic states, 2 runs (112 to 117 atoms): 361 to 1,159 s each on 16 vCPUs (AMD EPYC, Intel Xeon).", "rev-vdW-DF2 single points on 4 structures in the DFT code, with a search for lower electronic states (117 atoms): 167 s on 16 vCPUs (AMD EPYC).", "optB88-vdW single points on 4 structures in the DFT code, with a search for lower electronic states (117 atoms): 385 s on 16 vCPUs (Intel Xeon).", "HSE06-D3(BJ) single points on 4 structures in the DFT code, with a search for lower electronic states (117 atoms): 701 s on 16 vCPUs (AMD EPYC).", "ωB97M-V single points on 4 structures in the DFT code, with a search for lower electronic states (117 atoms): 10,375 s on 16 vCPUs (Intel Xeon).", "r²SCAN+rVV10 force constants by finite differences in the DFT code, 7 runs (112 to 117 atoms): 213 to 2,555 s each on 16 vCPUs (AMD EPYC, Intel Xeon).", "r²SCAN+rVV10 force constants by finite differences in the DFT code, 2 runs (2 to 5 atoms): 88 to 127 s each on 8 vCPUs (AMD EPYC, Intel Xeon)."]}